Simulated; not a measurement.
{"property": "hyperfine couplings of a paramagnetic defect, as ESR and ENDOR would see them", "host": "monoclinic HfO₂", "formula": "HfO2", "defect": "N on a site of O next to Ti on a site of Hf", "symbol": "N_O–Ti_Hf", "charge": 0, "spin_S": "1/2", "lies_on": "site 2 of O's 2 kinds (3 Hf at a mean 2.08 Å in the crystal)", "method": "Every coupling is calculated by DFT, and not measured, in the plane-wave PAW program VASP 6.6.1 (a patched build), with the tensors as in Szász, Hornos, Marsman and Gali (Phys. Rev. B 88, 075202). Each is under its method's name: the screened hybrid HSE06; DD-PBE0, an unscreened hybrid with a share of 1/ε∞ = 0.22 of exact exchange (with ε∞ from r²SCAN in our DFT code); the meta-GGA r²SCAN; or the GGA PBEsol. With less exact exchange a trapped carrier tends to spread further. The cell has 144 sites, on r²SCAN's lattice from our DFT code, with the Γ point alone, a cutoff of 400 eV and the PAW files Hf_sv, N, O and Ti_sv. The starting structure and the spin came from an earlier search over sites, shapes and spins, in r²SCAN and HSE06 in our DFT code. HSE06 relaxed it at that spin, aiming at forces under 0.05 eV/Å. Each method was then made self-consistent at that one structure and spin, from HSE06's orbitals. The contact term includes VASP's perturbative term for the core's polarisation at N, O and Ti, which VASP finds with a GGA's potential in every method. It leaves out the frozen core's polarisation at Hf. No quadrupole coupling is given for Hf, as the field gradient there depends too much on the PAW file or on spin–orbit coupling. The calculation is scalar-relativistic, with no spin–orbit coupling, and so has no g shift and no orbital term. It has no vibrations either. Nuclear spins, moments and abundances are from EasySpin's table, after Stone (IAEA INDC(NDS)-0658 and 0650).", "lab_check": "For transition-metal guests' own nuclei, the method missed its check against 28 measured couplings: HSE06's median error in a coupling's size was 39%, with 8 within 30%. DD-PBE0's was 39%, r²SCAN's 51% and PBEsol's 48%. Even the 16 d³ and d⁵ ions of V to Fe, which have little orbital moment, were all too small in size in HSE06, by 30 to 57%. The 5 d⁷ and d⁸ ions of Co, Ni and Cu, whose orbital term is left out, were all too large, by 15 to 216%. For nuclei other than transition-metal guests' own, the method passed its check against 73 measured couplings of 45 centres: HSE06's median error in a coupling's size was 7%, with 65 within 30%. DD-PBE0's was 7%, r²SCAN's 10% and PBEsol's 19%. HSE06's median error in 16 measured quadrupole couplings' sizes was 8%, and 58 of 71 centres had the point group of their source's model. Signs weren't checked, and many of the measured values were read from abstracts or from others' tables. Another 8 measured centres have no finished calculation.", "known_error": "In tests in HSE06 on a few centres, the largest coupling of the atom with the most spin changed by up to 7% in a cell twice as large (5 centres, in SiC, AlN, Si₃N₄ and HfO₂), by up to 3% with a higher cutoff and finer grids (9 centres), and by under 1% when relaxed further (10). In the first two of those tests, weaker couplings changed by up to 11% and 6%. All of those were at the Γ point. For five more centres in smaller cells of InGaZnO₄, In₂O₃ and ZnO, three of them at a mean-value point, the higher cutoff and finer grids changed none by over 4%. In narrower gaps the spin reaches further, and the errors are larger: for Se⁺ in Si, in PBEsol, 512 sites on a mesh changed the nearest Si's coupling by about 20%, and a weaker one by over a factor of two. Each PAW file was tested on a few small radicals or free ions, against all-electron X2C in PySCF in the same functional, with the coupling's operator by our own code. Each isotope below has VASP's error in a for the worst test with s-like spin, and for the worst with pure p or d spin, whose a comes from polarisation alone, where there was such a test. Those errors are percentages of the all-electron HSE06 value, and a positive one lies on the side away from zero. With p or d spin, much of r²SCAN's and PBEsol's difference from HSE06 in a is this error in the core's treatment, so b and the atoms' spins compare the functionals more fairly. The field gradients weren't tested in that way. Quadrupole couplings of B, Zn, Ga, Ge and In may be somewhat off. Searching 61 defects again, with three times the random moves, found a lower state at 7 of their 183 stable charges (4%).", "definitions": "Couplings are for H = S·A·I, with the state's whole spin S, and include the sign of the isotope's magnetic moment. The isotropic part a is the contact term. The axial part b is half of the dipolar principal value of largest size, so an axial tensor has a + 2b along its axis and a − b across it. At g = 2, 28.0 MHz splits a line by 1 mT. Vzz is the electric field gradient's principal value of largest size, and η is |Vxx − Vyy|/|Vzz|. In the methods other than HSE06, b and Vzz are from the principal values whose axes lie nearest to HSE06's. An atom's spin is the net spin, in electrons, of all the space that is nearer to it than to any other atom, so a vacancy's is shared among its neighbours. The parts by angular momentum are those within its PAW sphere, which misses much of a diffuse orbital and can take in some of a neighbour's. Places are in Å from the defect's middle. They and the axes are in the Cartesian frame of the primitive cell below. A small v is a vacancy.", "notes": ["In the search this charge was never the lowest, at any Fermi level in the gap, so it would be seen only out of equilibrium, as after light or irradiation."], "structure_in_HSE06": {"in_words": "One N lies on a 3-fold site of O, with 1 Ti at 1.95 Å, 2 Hf at 2.16 to 2.22 Å and 5 O at 2.53 to 2.80 Å. One Ti lies on a 7-fold site of Hf, with 6 O at 1.87 to 2.29 Å and 1 N at 1.95 Å. Those two atoms are 1.95 Å apart.", "atoms_as_element_x_y_z_spin": ["N -0.79 -0.56 -0.10 0.85", "Ti 0.79 0.56 0.10 -0.03", "O -0.34 1.89 0.80 0.06", "O 0.11 1.15 -1.74 0.01", "O 2.37 1.59 -0.84 0.00", "O 1.47 -0.93 1.50 0.00", "Hf -2.11 -2.14 0.58 0.00", "Hf -1.61 0.07 -2.06 -0.01", "O 1.95 1.54 1.75 0.00", "O 1.88 -1.06 -1.08 0.02", "O -3.18 -1.07 -1.07 0.01", "O -0.36 -3.17 0.82 0.02", "O -1.37 -1.49 2.48 0.01", "O -0.47 -1.45 -2.75 0.03", "O -2.72 1.59 -0.85 0.01"]}, "spin_on_all_atoms_by_element": {"HSE06": {"Hf": 0.0, "N": 0.85, "O": 0.18, "Ti": -0.03}, "DD-PBE0": {"Hf": 0.0, "N": 0.84, "O": 0.18, "Ti": -0.03}, "r²SCAN": {"Hf": 0.0, "N": 0.83, "O": 0.2, "Ti": -0.03}, "PBEsol": {"Hf": 0.01, "N": 0.75, "O": 0.27, "Ti": -0.02}}, "isotopes": {"¹⁴N": {"I": "1", "γ/2π_MHz/T": 3.078, "Q_barn": 0.02044, "natural_abundance_percent": 99.632, "tests_on_radicals": {"with s-like spin": {"all_electron_a_in_HSE06_MHz": 127, "VASP's_error_percent": {"HSE06": 2, "r²SCAN": 13, "PBEsol": 5}}, "with pure p spin": {"all_electron_a_in_HSE06_MHz": 26.2, "VASP's_error_percent": {"HSE06": 6, "r²SCAN": 67, "PBEsol": 22}}, "VASP's_error_in_b_in_HSE06_percent": 3}}, "⁴⁷Ti": {"I": "5/2", "γ/2π_MHz/T": -2.404, "Q_barn": 0.302, "natural_abundance_percent": 7.44, "tests_on_radicals": {"with pure d spin": {"all_electron_a_in_HSE06_MHz": 54.8, "VASP's_error_percent": {"HSE06": 21, "r²SCAN": -7}}, "with s-like spin": {"all_electron_a_in_HSE06_MHz": -40.1, "VASP's_error_percent": {"HSE06": -18, "r²SCAN": 28, "PBEsol": -20}}, "VASP's_error_in_b_in_HSE06_percent": 6}}, "¹⁷O": {"I": "5/2", "γ/2π_MHz/T": -5.774, "Q_barn": -0.0256, "natural_abundance_percent": 0.038, "tests_on_radicals": {"with s-like spin": {"all_electron_a_in_HSE06_MHz": -275, "VASP's_error_percent": {"HSE06": 3, "r²SCAN": 15, "PBEsol": 6}}, "with pure p spin": {"all_electron_a_in_HSE06_MHz": -58.8, "VASP's_error_percent": {"HSE06": 5, "r²SCAN": 69, "PBEsol": 19}}, "VASP's_error_in_b_in_HSE06_percent": 2}}, "¹⁷⁷Hf": {"I": "7/2", "γ/2π_MHz/T": 1.728, "Q_barn": 3.37, "natural_abundance_percent": 18.6, "tests_on_radicals": {"with pure d spin": "none", "with s-like spin": {"all_electron_a_in_HSE06_MHz": 511, "VASP's_error_percent": {"HSE06": 10, "r²SCAN": 10, "PBEsol": 12}}, "VASP's_error_in_b_in_HSE06_percent": -7}}}, "about_the_shells": "No symmetry was imposed on the runs. The approximate point group has those of the crystal's operations that keep the nearby atoms within 0.07 Å (0.2 Å in a flexible network, if its bonds match), and the main spins and their couplings within 15%, in HSE06 or on a mesh if one was run. Spins and tensors are averaged over it, since the supercell and its k-point often have less symmetry than the defect. Where they split like nuclei by more than that, the group found is too low. A shell is the nuclei of one element that lie about as far from the defect's middle and whose principal values match within about 5% of the largest, by symmetry or by chance. Its values are their mean, and its place, neighbours and axis are those of one of them. Only the defect's own atoms, those with the most spin and the most strongly coupled are given, and none that lies nearly as close to the defect's image in the next cell. The values are for one frozen structure, whose spin can be gathered on fewer atoms than ESR finds. A real centre that hops or tunnels between like distortions shows their average, and one on another of the host's sites may differ.", "approximate_point_group": "C1", "shells": [{"nucleus": "¹⁴N", "count": 1, "role": "the defect's own and the one with the most spin in HSE06", "place_Å": "-0.79 -0.56 -0.10", "neighbours": "1 Ti at 1.95 Å and 2 Hf at 2.16 to 2.22 Å", "spin_on_each_atom": {"HSE06": 0.851, "DD-PBE0": 0.844, "r²SCAN": 0.826, "PBEsol": 0.746}, "spin_in_its_sphere_in_HSE06": {"s": 0.017, "p": 0.524}, "isotropic_a_MHz": {"HSE06": 19.1, "DD-PBE0": 18.3, "r²SCAN": 42.7, "PBEsol": 14.1}, "core's_part_of_a_in_HSE06_MHz": -37.7, "axial_b_MHz": {"HSE06": 36.3, "DD-PBE0": 36.1, "r²SCAN": 36.0, "PBEsol": 31.8}, "principal_values_in_HSE06_MHz": [91.7, -17.3, -17.0], "axis_of_b_in_HSE06": "-0.55 0.72 0.43", "quadrupole_coupling_eQVzz/h_MHz": {"HSE06": 6.05, "DD-PBE0": 6.05, "r²SCAN": 5.95, "PBEsol": 5.65}, "η_in_HSE06": 0.19}, {"nucleus": "⁴⁷Ti", "count": 1, "role": "the defect's own", "place_Å": "0.79 0.56 0.10", "from_the_nearest_atom_with_the_most_spin_Å": 1.95, "neighbours": "6 O at 1.87 to 2.29 Å and 1 N at 1.95 Å", "spin_on_each_atom": {"HSE06": -0.027, "DD-PBE0": -0.026, "r²SCAN": -0.029, "PBEsol": -0.021}, "spin_in_its_sphere_in_HSE06": {"s": -0.002, "p": -0.002, "d": -0.03}, "isotropic_a_MHz": {"HSE06": 4.36, "DD-PBE0": 4.29, "r²SCAN": 7.28, "PBEsol": 3.57}, "core's_part_of_a_in_HSE06_MHz": -2.04, "axial_b_MHz": {"HSE06": -0.39, "DD-PBE0": -0.39, "r²SCAN": -0.36, "PBEsol": -0.38}, "principal_values_in_HSE06_MHz": [5.06, 4.43, 3.58], "quadrupole_coupling_eQVzz/h_MHz": {"HSE06": -29.1, "DD-PBE0": -29.2, "r²SCAN": -28.7, "PBEsol": -29.6}, "η_in_HSE06": 0.67}, {"nucleus": "¹⁷O", "count": 1, "place_Å": "-0.34 1.89 0.80", "from_the_nearest_atom_with_the_most_spin_Å": 2.65, "neighbours": "1 Ti at 1.87 Å and 2 Hf at 2.12 to 2.19 Å", "spin_on_each_atom": {"HSE06": 0.057, "DD-PBE0": 0.059, "r²SCAN": 0.064, "PBEsol": 0.078}, "spin_in_its_sphere_in_HSE06": {"s": 0.002, "p": 0.049}, "isotropic_a_MHz": {"HSE06": -13.7, "DD-PBE0": -13.3, "r²SCAN": -16.9, "PBEsol": -10.4}, "core's_part_of_a_in_HSE06_MHz": 8.1, "axial_b_MHz": {"HSE06": -9.54, "DD-PBE0": -9.75, "r²SCAN": -10.5, "PBEsol": -12.1}, "principal_values_in_HSE06_MHz": [-32.8, -4.53, -3.88], "axis_of_b_in_HSE06": "0.55 0.84 0.01", "quadrupole_coupling_eQVzz/h_MHz": {"HSE06": -1.51, "DD-PBE0": -1.46, "r²SCAN": -1.31, "PBEsol": -1.2}, "η_in_HSE06": 0.44}, {"nucleus": "¹⁷⁷Hf", "count": 1, "place_Å": "-2.11 -2.14 0.58", "from_the_nearest_atom_with_the_most_spin_Å": 2.16, "neighbours": "6 O at 2.04 to 2.24 Å and 1 N at 2.16 Å", "spin_on_each_atom": {"HSE06": 0.004, "DD-PBE0": 0.004, "r²SCAN": 0.002, "PBEsol": 0.005}, "spin_in_its_sphere_in_HSE06": {"d": -0.001}, "isotropic_a_MHz": {"HSE06": -18.4, "DD-PBE0": -18.1, "r²SCAN": -21.1, "PBEsol": -15.1}, "axial_b_MHz": {"HSE06": 1.24, "DD-PBE0": 1.24, "r²SCAN": 1.2, "PBEsol": 1.08}, "principal_values_in_HSE06_MHz": [-20.2, -19.2, -15.9], "axis_of_b_in_HSE06": "-0.49 0.51 0.71"}, {"nucleus": "¹⁷O", "count": 1, "place_Å": "-0.47 -1.45 -2.75", "from_the_nearest_atom_with_the_most_spin_Å": 2.81, "neighbours": "3 Hf at 2.02 to 2.16 Å", "spin_on_each_atom": {"HSE06": 0.027, "DD-PBE0": 0.028, "r²SCAN": 0.031, "PBEsol": 0.039}, "spin_in_its_sphere_in_HSE06": {"s": 0.001, "p": 0.023}, "isotropic_a_MHz": {"HSE06": -9.34, "DD-PBE0": -9.15, "r²SCAN": -11.0, "PBEsol": -7.84}, "core's_part_of_a_in_HSE06_MHz": 3.75, "axial_b_MHz": {"HSE06": -4.69, "DD-PBE0": -4.79, "r²SCAN": -5.37, "PBEsol": -6.2}, "principal_values_in_HSE06_MHz": [-18.7, -4.79, -4.52], "axis_of_b_in_HSE06": "-0.13 -0.07 0.99", "quadrupole_coupling_eQVzz/h_MHz": {"HSE06": 0.9, "DD-PBE0": 0.88, "r²SCAN": 0.79, "PBEsol": 0.79}, "η_in_HSE06": 0.77}, {"nucleus": "¹⁷⁷Hf", "count": 1, "place_Å": "-1.61 0.07 -2.06", "from_the_nearest_atom_with_the_most_spin_Å": 2.22, "neighbours": "6 O at 2.02 to 2.27 Å and 1 N at 2.22 Å", "spin_on_each_atom": {"HSE06": -0.005, "DD-PBE0": -0.005, "r²SCAN": -0.007, "PBEsol": -0.004}, "spin_in_its_sphere_in_HSE06": {"d": -0.008}, "isotropic_a_MHz": {"HSE06": -16.2, "DD-PBE0": -15.9, "r²SCAN": -17.8, "PBEsol": -13.5}, "axial_b_MHz": {"HSE06": -0.55, "DD-PBE0": -0.54, "r²SCAN": -0.59, "PBEsol": -0.34}, "principal_values_in_HSE06_MHz": [-17.3, -15.9, -15.4], "axis_of_b_in_HSE06": "0.39 -0.58 0.71"}, {"nucleus": "¹⁷O", "count": 1, "place_Å": "-0.36 -3.17 0.82", "from_the_nearest_atom_with_the_most_spin_Å": 2.8, "neighbours": "3 Hf at 2.04 to 2.14 Å", "spin_on_each_atom": {"HSE06": 0.023, "DD-PBE0": 0.024, "r²SCAN": 0.028, "PBEsol": 0.035}, "spin_in_its_sphere_in_HSE06": {"s": 0.001, "p": 0.019}, "isotropic_a_MHz": {"HSE06": -6.1, "DD-PBE0": -5.94, "r²SCAN": -7.71, "PBEsol": -4.84}, "core's_part_of_a_in_HSE06_MHz": 3.17, "axial_b_MHz": {"HSE06": -4.02, "DD-PBE0": -4.13, "r²SCAN": -4.73, "PBEsol": -5.52}, "principal_values_in_HSE06_MHz": [-14.1, -2.18, -1.98], "axis_of_b_in_HSE06": "0.22 0.82 -0.53", "quadrupole_coupling_eQVzz/h_MHz": {"HSE06": -0.66, "DD-PBE0": -0.62, "r²SCAN": -0.5, "PBEsol": -0.48}, "η_in_HSE06": 0.79}, {"nucleus": "¹⁷O", "count": 1, "place_Å": "1.88 -1.06 -1.08", "from_the_nearest_atom_with_the_most_spin_Å": 2.89, "neighbours": "3 Hf at 2.13 to 2.22 Å and 1 Ti at 2.29 Å", "spin_on_each_atom": {"HSE06": 0.018, "DD-PBE0": 0.018, "r²SCAN": 0.02, "PBEsol": 0.023}, "spin_in_its_sphere_in_HSE06": {"s": 0.001, "p": 0.014}, "isotropic_a_MHz": {"HSE06": -7.91, "DD-PBE0": -7.76, "r²SCAN": -8.76, "PBEsol": -6.25}, "core's_part_of_a_in_HSE06_MHz": 2.19, "axial_b_MHz": {"HSE06": -3.02, "DD-PBE0": -3.07, "r²SCAN": -3.38, "PBEsol": -3.57}, "principal_values_in_HSE06_MHz": [-13.9, -4.93, -4.84], "axis_of_b_in_HSE06": "0.95 -0.10 -0.31", "quadrupole_coupling_eQVzz/h_MHz": {"HSE06": -1.29, "DD-PBE0": -1.3, "r²SCAN": -1.32, "PBEsol": -1.35}, "η_in_HSE06": 0.53}], "agreement_between_methods": {"about": "Each is against HSE06. The overlap is 1 − Σ|s − s′|/Σ(|s| + |s′|) over all atoms, and is 1 where their spins are the same. The counts and the mean are over the shells above that have a principal value of 5 MHz or more in HSE06, and the mean is of the changes' sizes, in the principal value whose axis lies nearest to that of HSE06's largest. DD-PBE0 has nearly HSE06's share of exact exchange in this host, so their agreement is little test.", "DD-PBE0": {"overlap_of_the_atoms'_spins": 0.99, "shells_with_the_same_sign_of_a": "8 of 8", "same_strongest_shell": true, "mean_change_in_the_largest_principal_value_percent": 1}, "r²SCAN": {"overlap_of_the_atoms'_spins": 0.97, "shells_with_the_same_sign_of_a": "8 of 8", "same_strongest_shell": true, "mean_change_in_the_largest_principal_value_percent": 21}, "PBEsol": {"overlap_of_the_atoms'_spins": 0.9, "shells_with_the_same_sign_of_a": "8 of 8", "same_strongest_shell": true, "mean_change_in_the_largest_principal_value_percent": 12}}, "host_crystal": {"space_group": "P2_1/c", "primitive_cell_Å": ["5.1136 0.0000 -0.0068", "0.0000 5.1816 0.0000", "-0.8647 0.0000 5.2237"], "supercell_matrix": [[-1, 2, -1], [1, 2, 1], [2, -1, -1]], "nearest_image_Å": 12.4}, "run_times": ["a rough start in PBEsol or PBEsol+U, an HSE06 relaxation, and the couplings in HSE06 and then in the three other methods, in VASP (144 atoms): 5,712 s on 16 vCPUs (Intel Xeon)."]}